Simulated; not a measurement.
{"molecule": "CH2(SiCl3)2", "what": "The cross section and rate for the ionisation of bis(trichlorosilyl)methane by electrons, with its polarisability, in the gas", "formula": "CH2Cl6Si2", "smiles": "Cl[Si](Cl)(Cl)C[Si](Cl)(Cl)Cl", "about": "Each species is calculated as one molecule in vacuum, in its lowest form found. Molecules are chosen to fill series, and some have never been made.", "series": ["The ions of carbosilanes, in the gas"], "method": {"structure": "The lowest form found of the neutral, a singlet, from starts that the learned potential OrbMol-v2 proposed. It was relaxed in ωB97X-D3(BJ), in PySCF.", "cross_section": "The binary-encounter-Bethe (BEB) model of Kim and Rudd (Phys. Rev. A 50, 3954), a formula with no fitted constant, on the binding and kinetic energies of Hartree–Fock orbitals from PySCF 2.15.1. Those are in def2-TZVP. The level with the largest share (94%) of the orbital that ωB97X-D3(BJ)'s ion lacks is moved to ωB97M-V's vertical ionisation energy, as is any that lies above that, and the others keep Hartree–Fock's energies, which are often too deep. The rates depend strongly on those levels, so they're rougher than the peak. It's the total over all the ions that a collision gives, but leaves out excitation followed by autoionisation. Orbitals of like energies are listed together. Atoms beyond Ne have that basis uncontracted, and SBKJC core potentials, after Huo and Kim (Chem. Phys. Lett. 319, 576). Ionisation from those cores is left out.", "on_G₀W₀'s_levels": "The same sum, on ωB97X-D3(BJ)'s orbitals in that basis, with their binding energies from PySCF's G₀W₀ (density-fitted, by analytic continuation), and with no level moved. Each estimates a band of the photoelectron spectrum, without spin–orbit coupling, though beyond about 20 eV a real band often breaks up into satellites. Levels that DFT puts deeper than 40 eV only keep DFT's energies, and are marked so. A level's make-up is Löwdin's, in the free atoms' orbitals.", "dipole_and_polarisability": "ωB97M-V without its VV10 term, in PySCF, with all electrons in x2c-TZVPPall and diffuse functions. The polarisability is the electronic part alone, from the dipole in small static fields."}, "checks_against_measurements": ["On 13 measured peak cross sections of main-group molecules (etchants, CO2 and halides of Si, Ga, Ge and Sn), BEB on Hartree–Fock's levels is off by a mean of 1.54 Å² (20.6%), and it misses the limits that were set beforehand (20% in values, 50% in their differences, and 85% of those with the right sign). Its mean signed error is -9.8%, and its largest is 3.71 Å². Its differences between related molecules are 38% off, and 10 of the 11 that are clearly not zero have the right sign. On those 13, BEB on G₀W₀'s levels is off by 22.7%, and misses the limits too. On 7 more (alcohols, oxides of nitrogen and C2H2), which are too few to judge, the two are off by 12.5% and 20.6%, or 16.1% and 19.5% with a rough value for SiMe4.", "The rates, and the cross sections away from the peak, aren't checked.", "On 240 measured photoelectron bands up to 20 eV, of 50 small closed-shell molecules with no metal (matched in order), G₀W₀ is off by a mean of 0.24 eV (1.6%) and at most 1.0 eV, which passes the limit of 3% that was set beforehand. On 58 measured first bands of closed shells, many with heavy atoms, G₀W₀ is off by a mean of 0.15 eV (1.3%) and at most 0.5 eV, which passes the limit of 3% that was set beforehand. Radicals' aren't checked.", "On 16 measured polarisabilities (of hydrides, halides, three metallocenes and OsO4), ωB97M-V is off by a mean of 0.31 Å³ (3.6%), which passes the limit of 6% that was set beforehand, as do its trends. Its mean signed error is -2.2%, and its largest is 0.93 Å³. Its differences between related molecules are 11% off, and 23 of the 23 that are clearly not zero have the right sign."], "vertical_ionisation_energy_eV": {"ωB97M-V": 11.37, "PBE0-D3(BJ)": 10.85, "r²SCAN-D4": 10.41, "B2GP-PLYP-D3(BJ)": 11.25}, "Hartree–Fock_orbitals_[binding_eV,kinetic_eV,electrons]": [[12.5, 27.9, 2, "moved to the ionisation energy"], [12.7, 25.2, 6], [13.1, 24.7, 6], [13.6, 24.1, 4], [13.9, 22.8, 4], [14.1, 22.2, 2], [15.3, 22.9, 6], [15.9, 21.4, 4], [16.5, 20.4, 2], [17.3, 22.6, 2], [19.0, 19.4, 2], [19.6, 17.7, 2], [27.1, 30.6, 2], [30.2, 14.9, 8], [31.5, 12.5, 4], [306.2, 435.8, 2]], "BEB_cross_section_Å²": {"12 eV": 0.0652, "15 eV": 1.83, "20 eV": 7.67, "30 eV": 16.1, "50 eV": 23.0, "70 eV": 24.4, "100 eV": 23.6, "200 eV": 18.4, "500 eV": 10.6, "1000 eV": 6.35}, "its_peak": {"eV": 72, "Å²": 24.4}, "BEB_rate_coefficient_for_Maxwellian_electrons_m³_per_s": {"kT = 2 eV": {"value": 2.5e-16, "with_the_methods'_highest_and_lowest_ionisation_energies": [2.5e-16, 3e-16]}, "kT = 3 eV": {"value": 3e-15, "with_the_methods'_highest_and_lowest_ionisation_energies": [3e-15, 3.3e-15]}, "kT = 5 eV": {"value": 2.5e-14, "with_the_methods'_highest_and_lowest_ionisation_energies": [2.5e-14, 2.7e-14]}, "kT = 10 eV": {"value": 1.5e-13, "with_the_methods'_highest_and_lowest_ionisation_energies": [1.5e-13, 1.6e-13]}}, "on_G₀W₀'s_levels": {"G₀W₀_levels_[binding_eV,kinetic_eV,electrons,make-up]": [[11.8, 26.9, 4, "84% Cl 3p"], [12.1, 25.3, 6, "99% Cl 3p"], [12.4, 24.9, 4, "92% Cl 3p"], [12.8, 24.4, 4, "90% Cl 3p"], [13.1, 22.7, 6, "96% Cl 3p"], [14.3, 23.1, 6, "64% Cl 3p"], [14.9, 21.3, 4, "73% Cl 3p"], [15.4, 20.2, 2, "55% Cl 3p"], [16.1, 22.5, 2, "44% C 2p, 22% H 1s"], [17.6, 19.7, 2, "47% Cl 3p"], [18.0, 17.7, 2, "43% Cl 3p, 23% Si 3s"], [23.5, 30.9, 2, "47% C 2s, 21% H 1s"], [25.6, 15.0, 8, "85% Cl 3s"], [26.6, 12.3, 4, "71% Cl 3s"], [280.3, 435.4, 2, "99% C 1s", "DFT's"]], "BEB_cross_section_Å²": {"12 eV": 0.0415, "15 eV": 2.95, "20 eV": 9.83, "30 eV": 19.2, "50 eV": 26.5, "70 eV": 27.7, "100 eV": 26.5, "200 eV": 20.3, "500 eV": 11.6, "1000 eV": 6.93}, "its_peak": {"eV": 69, "Å²": 27.7}, "BEB_rate_coefficient_for_Maxwellian_electrons_m³_per_s": {"kT = 2 eV": 3.8e-16, "kT = 3 eV": 4.2e-15, "kT = 5 eV": 3.3e-14, "kT = 10 eV": 1.9e-13}, "agreement": "Its first level, at 11.69 eV, is 3% above ωB97M-V's vertical ionisation energy without its spin–orbit shift. Its peak is 13% above that on Hartree–Fock's levels, and its rate at kT = 3 eV is 38% above theirs."}, "in_ωB97M-V": {"dipole_moment_D": 1.28, "mean_polarisability_Å³": 20.3}, "atoms_in_ωB97X-D3(BJ)_Å": "Cl 0.000 0.000 0.000; Si 0.019 -1.573 -1.278; Cl -1.169 -1.123 -2.864; Cl -0.760 -3.196 -0.344; C 1.725 -1.940 -1.881; Si 3.101 -1.851 -0.653; Cl 4.699 -2.891 -1.359; Cl 3.672 0.075 -0.377; Cl 2.564 -2.644 1.133; H 1.964 -1.242 -2.689; H 1.708 -2.948 -2.308", "run_times": ["ωB97X-D3(BJ) relaxations of a neutral species, with its vibrations, and its single points in four functionals and with spin–orbit coupling, and its ions at that structure, its Hartree–Fock orbitals and its dipole in small fields, in PySCF (11 atoms): 1,534 s on 8 vCPUs (AMD EPYC).", "ωB97X-D3(BJ) single points of a neutral and its cation, with the neutral's Hartree–Fock orbitals and G0W0 levels, in PySCF (11 atoms): 218 s on 8 vCPUs (Intel Xeon)."]}